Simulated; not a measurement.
{"formula": "ScCo2B4", "space_group": "Immm", "property": "electric field gradients and quadrupole couplings", "method": {"name": "r²SCAN", "program": "dft", "known_error": "In our tests on 74 crystals, none a known magnet or with a U, 83 quadrupole couplings lay typically 10% from the measured ones, but small ones can be far off, and in four salts with nearly degenerate d orbitals Fe's Mössbauer splittings were mostly 1.6 to 3 times too large."}, "notes": ["The gradients are for atoms at rest. Vzz is the tensor's principal value of largest size. A coupling is the size of eQVzz/h, for the isotope's tabulated quadrupole moment Q (Stone, IAEA, INDC(NDS)-0833, 2021). A site's number counts its element's sites in the structure's order.", "The gradients are those of the magnetic state, whose order, uneven filling of the orbitals or slight distortion can give a site a gradient or an asymmetry that the structure's symmetry forbids. Where it makes a site's atoms differ, the largest is given. An NQR line leaves out the hyperfine field of that order, which would split it.", "The remaining notes are on the crystal's structure and ground state.", "r²SCAN puts the magnetic metals Cr, Fe and Co too low in energy beside many of their compounds, so one that has been made can seem unstable, most of all where that element is among its competing phases."], "caution": "Some of these results are doubtful; see the notes after them.", "values": {"sites": {"Sc": {"Vzz_1e21_V_per_m2": 0.54, "asymmetry": 0.43, "isotope": "45Sc", "quadrupole_coupling_size_MHz": 2.88, "highest_NQR_line_MHz": 0.606}, "Co": {"Vzz_1e21_V_per_m2": -4.77, "asymmetry": 0.06, "isotope": "59Co", "quadrupole_coupling_size_MHz": 48.5, "highest_NQR_line_MHz": 10.4}, "B1": {"Vzz_1e21_V_per_m2": -0.59, "asymmetry": 0.59, "Vzz_axis": "along a", "isotope": "11B", "quadrupole_coupling_size_MHz": 0.581, "highest_NQR_line_MHz": 0.307}, "B2": {"Vzz_1e21_V_per_m2": 0.8, "asymmetry": 0.54, "Vzz_axis": "along b", "isotope": "11B", "quadrupole_coupling_size_MHz": 0.787, "highest_NQR_line_MHz": 0.412}}}, "structure": {"cell": {"a": 3.002, "b": 3.23, "c": 12.495}, "sites": [["Sc", "2a", 0, 0, 0], ["Co", "4j", 0.5, 0, 0.188], ["B", "4i", 0, 0, 0.4224], ["B", "4j", 0.5, 0, 0.3499]], "relaxed_in": "r²SCAN", "starting_structure": "a calculated one from the Alexandria database"}, "ground_state": {"method": "r²SCAN", "program": "dft", "energy_above_hull_meV_per_atom": 108, "magnetic_order": "antiferromagnetic"}, "notes_on_the_results": {"notes": ["By Löwdin's projections, B1's p orbital along the axis of Vzz holds 0.90 electrons, and the two across it 0.90 each on average; B2's p orbital along the axis of Vzz holds 0.88 electrons, and the two across it 0.91 each on average. These counts move charge from anions to cations, so they compare only between sites with like neighbours, and to about 0.03 electron. In our tests an imbalance of under 0.2 electron followed the gradient poorly.", "At Sc and Co, a coarser mesh of k-points may change the gradient by up to a quarter, or by 0.04 × 10²¹ V/m² where it is small.", "The remaining notes are on the crystal's structure and ground state.", "DFT often gives a metal weak moments that the real one lacks, so this one's may not be real.", "Against the structure on which the magnetic orders were first compared, the lowest one's relaxation strains the crystal by up to 1.2%."]}, "run_times": {"this_property": ["r²SCAN single point with electric field gradients, 2 runs (14 atoms, spin-polarised): 19 s (864 k-points) and 57 s (1,470 k-points) on 16 vCPUs.", "r²SCAN single point (14 atoms, 800 k-points, spin-polarised): 28 s on 16 vCPUs (AMD EPYC).", "Together these used 28 vCPU-minutes."]}}